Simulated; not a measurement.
{"material": "Pb(111) on Nb₂O₅(110) (B-type pentoxide structure)", "family": "metal films on oxides and halides", "design": {"metal": "Pb(111)", "substrate": "Nb2O5(110)"}, "interface": "Pb(111) on Nb₂O₅(110) (B-type pentoxide structure)", "metal_structure": "fcc", "model": "A clean film on a clean face, at 0 K. It is strained to a common cell with at least six of its atoms to a layer, and never to a smaller one or a multiple of that, even where the two lattices match, so it usually meets the face at many different sites. The work of adhesion is the work to part them, or twice the metal's surface energy if that is less. The contact angle follows from it by the Young–Dupré equation.", "method": "r²SCAN+rVV10 with PAW at 450 eV, in the DFT code. The learned potential PET-MAD searched for the face's reconstruction and the film's placing, and DFT relaxed the lowest that it found, with the ceramic's lower half held and the film's outer layers rigid. There is no dipole correction. Each material's crystal and surface energy, and an insulator's band edges, were calculated once beforehand, and aren't among this design's timed runs.", "check_against_measurements": {"summary": "The work of adhesion was compared with published wetting, mostly read at second hand (Harding 1970, Ogino 1973, Li 1992, Gladkikh 2015, and others). Nearly all is of liquid drops, whose works were divided by 0.78, the median ratio of the liquids' measured tensions to the calculated surface energies. On 46 pairs, changes were 0.73 J/m² off, against 0.84 for predicting none, but changes of substrate alone were no better than predicting none, and Fe, Co and Ni on silica came out about 1 J/m² too low. So the least change is supported only for a change of metal. A single contact angle, fitted to all pairs, does better, at 0.60. Pairs that reacted in the laboratory were left out, though some are allowed here, such as Ti on MgO. The angle was not scored, and the height and the barrier are unchecked. Three pairs that were found later, on Y₂O₃ and BaTiO₃, were missed by 0.4 to 0.6 J/m², and leave those figures nearly as they are. Only 16 of the listed crystals were compared, so the rest are unchecked, as are films of Sb, Bi and compounds.", "properties": {"work of adhesion": {"bar": "missed, with an error in a change of 0.73 J/m² where at most 0.45 was allowed, and 73% of signs right where 80% were needed", "least_change_taken_as_resolved": "0.8 J/m²"}}, "failed": {"a work of adhesion's change between two substrates": "an error in a change of 0.68 J/m², against a bar of 0.45 and 0.60 for predicting no change"}}, "known_limit": "The work to part is the strained film's, while the metal's surface energy is the unstrained one. The contact angle, the cap on the work of adhesion and any interface energy therefore mix the two, and may be biased where the strain changes the film's area by over 5%, as it does in this cell. The size of that bias wasn't calculated.", "warnings": ["A barrier below about 1 eV may be no barrier at all, since r²SCAN's Fermi level stops near its own conduction edge, which lies up to 0.8 eV below HSE06's.", "There is no Hubbard U, and no spin unless the metal is a magnet, so electrons that pass to the oxide's cations are poorly described."], "work_of_adhesion_J_per_m2": 0.53, "work_to_part_J_per_m2": 0.53, "work_to_part_before_sides_relax_J_per_m2": 0.85, "work_to_part_by_PET_MAD_J_per_m2": 0.33, "given_back_as_sides_relax_J_per_m2": {"film": 0.15, "ceramic": 0.17}, "contact_angle_degrees": 82, "metal_surface_energy_J_per_m2": 0.47, "ceramic_surface_energy_mean_of_both_faces_J_per_m2": 1.24, "first_layer_above_highest_ceramic_atom_angstrom": 2.24, "first_layer_to_nearest_ceramic_atom": {"Pb–O": {"least_angstrom": 2.39, "mean_angstrom": 3.03, "film_atoms": 13, "film_atoms_near_the_least": 2, "near_means_within_angstrom": 0.35}, "Pb–Nb": {"least_angstrom": 3.08, "mean_angstrom": 3.57, "film_atoms": 13, "film_atoms_near_the_least": 4, "near_means_within_angstrom": 0.35}}, "in_the_top_angstrom_of_a_cell_of_the_bare_face": "2 O and 1 Nb", "area_angstrom2": 147.2, "film_principal_strains": [0.0582, 0.0067], "angle_as_laid_between_film_shortest_in_plane_bond_and_face_shortest_repeat_degrees": 24.4, "k_mesh": [3, 2, 1], "electron_barrier_with_HSE06_edges_eV": 0.85, "ceramic_HSE06_gap_on_its_mesh_eV": 4.18, "barrier_range_over_the_middle_atoms_eV": 0.7, "barrier_definition": "The bulk's HSE06 conduction edge, lined up on the electrostatic potential at the slab's middle atoms, less the slab's r²SCAN+rVV10 Fermi level. The range is the span of those atoms' line-ups. That span is between single sites of a thin, relaxed slab, and isn't the mean's error. In 173 test designs the innermost atoms alone moved the mean by at most about 0.25 eV.", "bulk_HSE06_and_r2SCAN_edges_seconds_on_16_CPUs": 34, "crystals": ["Nb₂O₅ is indexed in C2/c, with a = 12.775 Å, b = 4.868 Å, c = 5.549 Å, β = 105.1°, as DFT relaxed it. It started from the Crystallography Open Database's entry 1528678, which PET-MAD relaxed first."], "structure_relaxed_by_PET_MAD": {"cell_angstrom": [[-7.209, 6.631, 0.0], [-7.777, -13.261, 0.0], [0.0, 0.0, 30.261]], "elements": ["O", "O", "O", "O", "Nb", "Nb", "Nb", "Nb", "O", "O", "O", "O", "O", "O", "O", "O", "O", "O", "O", "O", "Nb", "Nb", "Nb", "Nb", "O", "O", "O", "O", "O", "O", "O", "O", "Nb", "Nb", "Nb", "Nb", "O", "O", "O", "O", "O", "O", "O", "O", "O", "O", "O", "O", "Nb", "Nb", "Nb", "Nb", "O", "O", "O", "O", "O", "O", "O", "O", "Nb", "Nb", "Nb", "Nb", "O", "O", "O", "O", "O", "O", "O", "O", "O", "O", "O", "O", "Nb", "Nb", "Nb", "Nb", "O", "O", "O", "O", "O", "O", "O", "O", "Nb", "Nb", "Nb", "Nb", "O", "O", "O", "O", "O", "O", "O", "O", "O", "O", "O", "O", "Nb", "Nb", "Nb", "Nb", "O", "O", "O", "O", "Pb", "Pb", "Pb", "Pb", "Pb", "Pb", "Pb", "Pb", "Pb", "Pb", "Pb", "Pb", "Pb", "Pb", "Pb", "Pb", "Pb", "Pb", "Pb", "Pb", "Pb", "Pb", "Pb", "Pb", "Pb", "Pb", "Pb", "Pb", "Pb", "Pb", "Pb", "Pb", "Pb", "Pb", "Pb", "Pb", "Pb", "Pb", "Pb", "Pb", "Pb", "Pb", "Pb", "Pb", "Pb", "Pb", "Pb", "Pb", "Pb", "Pb", "Pb", "Pb"], "positions_angstrom": [[-9.786, -2.041, 5.5], [-4.237, -2.041, 5.5], [-5.897, 4.59, 5.5], [-8.126, -8.672, 5.5], [-9.239, -3.81, 6.123], [-3.691, -3.81, 6.123], [-5.351, 2.82, 6.123], [-7.579, -10.441, 6.123], [-9.199, -5.651, 5.635], [-3.65, -5.651, 5.635], [-5.31, 0.98, 5.635], [-7.539, -12.281, 5.635], [-6.736, -6.065, 6.574], [-8.396, 0.565, 6.574], [-2.848, 0.565, 6.574], [-12.285, -6.065, 6.574], [-7.56, -3.575, 6.653], [-9.22, 3.055, 6.653], [-3.672, 3.055, 6.653], [-13.109, -3.575, 6.653], [-10.094, -0.558, 6.728], [-4.545, -0.558, 6.728], [-13.983, -7.188, 6.728], [-8.434, -7.188, 6.728], [-4.873, -3.939, 7.504], [-6.533, 2.692, 7.504], [-8.762, -10.57, 7.504], [-10.422, -3.939, 7.504], [-6.001, -1.177, 7.614], [-7.662, 5.454, 7.614], [-9.89, -7.808, 7.614], [-11.55, -1.177, 7.614], [-6.51, -4.852, 7.975], [-8.17, 1.779, 7.975], [-2.621, 1.779, 7.975], [-12.058, -4.852, 7.975], [-8.841, -1.496, 8.11], [-3.292, -1.496, 8.11], [-12.73, -8.127, 8.11], [-7.181, -8.127, 8.11], [-8.375, -5.71, 8.455], [-10.035, 0.92, 8.455], [-4.486, 0.92, 8.455], [-13.924, -5.71, 8.455], [-5.577, -6.064, 9.093], [-7.237, 0.566, 9.093], [-1.688, 0.566, 9.093], [-11.125, -6.064, 9.093], [-7.404, -1.541, 9.238], [-1.856, -1.541, 9.238], [-11.293, -8.172, 9.238], [-5.744, -8.172, 9.238], [-6.936, -3.396, 9.247], [-8.596, 3.235, 9.247], [-10.824, -10.026, 9.247], [-12.484, -3.396, 9.247], [-9.688, -3.74, 10.306], [-4.13, -3.727, 10.326], [-5.759, 2.907, 10.273], [-7.994, -10.354, 10.287], [-9.279, -5.559, 10.178], [-3.734, -5.539, 10.187], [-5.388, 1.113, 10.169], [-7.602, -12.155, 10.175], [-5.536, -1.094, 10.311], [-7.199, 5.56, 10.284], [-9.413, -7.705, 10.287], [-11.068, -1.092, 10.288], [-8.308, -1.395, 10.995], [-2.752, -1.386, 10.997], [-12.167, -8.023, 10.982], [-6.613, -8.036, 10.984], [-7.785, -5.593, 11.269], [-9.456, 1.028, 11.273], [-3.899, 1.033, 11.278], [-13.323, -5.585, 11.277], [-10.166, -2.247, 11.454], [-4.613, -2.222, 11.491], [-6.28, 4.426, 11.473], [-8.51, -8.856, 11.481], [-5.036, -5.923, 11.777], [-6.69, 0.754, 11.763], [-1.128, 0.755, 11.771], [-10.58, -5.917, 11.782], [-6.145, -3.131, 12.186], [-7.84, 3.486, 12.102], [-10.075, -9.764, 12.122], [-11.701, -3.117, 12.187], [-6.582, -6.514, 12.545], [-8.194, 0.141, 12.545], [-2.65, 0.161, 12.535], [-12.111, -6.525, 12.554], [-9.057, -3.45, 12.938], [-3.488, -3.456, 12.946], [-5.168, 3.136, 12.88], [-7.421, -10.132, 12.911], [-9.997, -0.978, 12.935], [-4.43, -0.984, 12.962], [-13.828, -7.633, 12.863], [-8.241, -7.651, 12.882], [-7.438, -1.281, 13.72], [-1.906, -1.284, 13.73], [-11.339, -7.961, 13.787], [-5.696, -7.957, 13.813], [-7.412, -3.223, 13.542], [-9.036, 3.423, 13.503], [-11.317, -9.866, 13.495], [-12.993, -3.306, 13.521], [-6.866, -5.152, 13.903], [-8.509, 1.494, 13.91], [-2.945, 1.505, 13.916], [-12.412, -5.155, 13.919], [-15.956, -8.775, 16.351], [-19.852, -3.704, 16.438], [-16.43, -5.151, 16.208], [-18.935, -10.886, 16.275], [-15.371, -12.275, 16.313], [-19.58, -7.626, 15.336], [-18.649, -14.202, 15.032], [-22.333, -9.283, 16.544], [-21.418, -16.466, 16.547], [-18.011, -17.796, 16.167], [-21.934, -12.746, 16.313], [-20.938, -20.039, 16.21], [-24.659, -14.815, 16.185], [-17.339, -7.164, 18.839], [-13.831, -8.754, 19.024], [-17.68, -3.585, 18.96], [-20.129, -9.268, 18.963], [-16.815, -10.723, 18.982], [-20.491, -5.763, 19.001], [-19.7, -12.8, 18.978], [-16.438, -14.191, 18.953], [-22.624, -14.787, 19.028], [-19.19, -16.307, 18.925], [-23.159, -11.24, 19.043], [-22.122, -18.497, 19.023], [-18.801, -19.897, 18.866], [-18.545, -5.58, 21.901], [-15.174, -7.11, 21.901], [-11.803, -8.64, 21.901], [-21.449, -7.62, 21.901], [-18.078, -9.15, 21.901], [-14.707, -10.68, 21.901], [-20.982, -11.19, 21.901], [-17.611, -12.721, 21.901], [-23.885, -13.231, 21.901], [-20.515, -14.761, 21.901], [-17.144, -16.291, 21.901], [-23.418, -16.801, 21.901], [-20.048, -18.331, 21.901], [-15.986, -8.98, 24.761], [-19.824, -3.88, 24.761], [-16.453, -5.41, 24.761], [-18.89, -11.021, 24.761], [-15.519, -12.551, 24.761], [-19.357, -7.45, 24.761], [-18.423, -14.591, 24.761], [-22.261, -9.49, 24.761], [-21.327, -16.631, 24.761], [-17.956, -18.161, 24.761], [-21.794, -13.061, 24.761], [-20.86, -20.202, 24.761], [-24.698, -15.101, 24.761]]}, "structure_relaxed_by_DFT": {"cell_angstrom": [[-7.209, 6.631, 0.0], [-7.777, -13.261, 0.0], [0.0, 0.0, 30.261]], "elements": ["O", "O", "O", "O", "Nb", "Nb", "Nb", "Nb", "O", "O", "O", "O", "O", "O", "O", "O", "O", "O", "O", "O", "Nb", "Nb", "Nb", "Nb", "O", "O", "O", "O", "O", "O", "O", "O", "Nb", "Nb", "Nb", "Nb", "O", "O", "O", "O", "O", "O", "O", "O", "O", "O", "O", "O", "Nb", "Nb", "Nb", "Nb", "O", "O", "O", "O", "O", "O", "O", "O", "Nb", "Nb", "Nb", "Nb", "O", "O", "O", "O", "O", "O", "O", "O", "O", "O", "O", "O", "Nb", "Nb", "Nb", "Nb", "O", "O", "O", "O", "O", "O", "O", "O", "Nb", "Nb", "Nb", "Nb", "O", "O", "O", "O", "O", "O", "O", "O", "O", "O", "O", "O", "Nb", "Nb", "Nb", "Nb", "O", "O", "O", "O", "Pb", "Pb", "Pb", "Pb", "Pb", "Pb", "Pb", "Pb", "Pb", "Pb", "Pb", "Pb", "Pb", "Pb", "Pb", "Pb", "Pb", "Pb", "Pb", "Pb", "Pb", "Pb", "Pb", "Pb", "Pb", "Pb", "Pb", "Pb", "Pb", "Pb", "Pb", "Pb", "Pb", "Pb", "Pb", "Pb", "Pb", "Pb", "Pb", "Pb", "Pb", "Pb", "Pb", "Pb", "Pb", "Pb", "Pb", "Pb", "Pb", "Pb", "Pb", "Pb"], "positions_angstrom": [[-9.786, -2.041, 5.5], [-4.237, -2.041, 5.5], [-5.897, 4.59, 5.5], [-8.126, -8.672, 5.5], [-9.239, -3.81, 6.123], [-3.691, -3.81, 6.123], [-5.351, 2.82, 6.123], [-7.579, -10.441, 6.123], [-9.199, -5.651, 5.635], [-3.65, -5.651, 5.635], [-5.31, 0.98, 5.635], [-7.539, -12.281, 5.635], [-6.736, -6.065, 6.574], [-8.396, 0.565, 6.574], [-2.848, 0.565, 6.574], [-12.285, -6.065, 6.574], [-7.56, -3.575, 6.653], [-9.22, 3.055, 6.653], [-3.672, 3.055, 6.653], [-13.109, -3.575, 6.653], [-10.094, -0.558, 6.728], [-4.545, -0.558, 6.728], [-13.983, -7.188, 6.728], [-8.434, -7.188, 6.728], [-4.873, -3.939, 7.504], [-6.533, 2.692, 7.504], [-8.762, -10.57, 7.504], [-10.422, -3.939, 7.504], [-6.001, -1.177, 7.614], [-7.662, 5.454, 7.614], [-9.89, -7.808, 7.614], [-11.55, -1.177, 7.614], [-6.51, -4.852, 7.975], [-8.17, 1.779, 7.975], [-2.621, 1.779, 7.975], [-12.058, -4.852, 7.975], [-8.841, -1.496, 8.11], [-3.292, -1.496, 8.11], [-12.73, -8.127, 8.11], [-7.181, -8.127, 8.11], [-8.375, -5.71, 8.455], [-10.035, 0.92, 8.455], [-4.486, 0.92, 8.455], [-13.924, -5.71, 8.455], [-5.577, -6.064, 9.093], [-7.237, 0.566, 9.093], [-1.688, 0.566, 9.093], [-11.125, -6.064, 9.093], [-7.404, -1.541, 9.238], [-1.856, -1.541, 9.238], [-11.293, -8.172, 9.238], [-5.744, -8.172, 9.238], [-6.936, -3.396, 9.247], [-8.596, 3.235, 9.247], [-10.824, -10.026, 9.247], [-12.484, -3.396, 9.247], [-9.674, -3.721, 10.244], [-4.103, -3.703, 10.266], [-5.752, 2.914, 10.249], [-7.987, -10.345, 10.259], [-9.291, -5.544, 10.188], [-3.75, -5.51, 10.189], [-5.394, 1.108, 10.188], [-7.619, -12.155, 10.194], [-5.548, -1.083, 10.276], [-7.205, 5.55, 10.26], [-9.427, -7.714, 10.264], [-11.086, -1.092, 10.254], [-8.308, -1.397, 10.952], [-2.746, -1.389, 10.951], [-12.169, -8.024, 10.946], [-6.62, -8.034, 10.943], [-7.796, -5.602, 11.235], [-9.469, 1.017, 11.254], [-3.913, 1.017, 11.262], [-13.341, -5.594, 11.259], [-10.174, -2.24, 11.429], [-4.61, -2.197, 11.487], [-6.283, 4.418, 11.466], [-8.515, -8.856, 11.475], [-5.047, -5.892, 11.728], [-6.709, 0.752, 11.744], [-1.151, 0.751, 11.748], [-10.593, -5.898, 11.746], [-6.152, -3.139, 12.086], [-7.82, 3.479, 12.091], [-10.05, -9.767, 12.122], [-11.695, -3.137, 12.122], [-6.564, -6.514, 12.555], [-8.214, 0.132, 12.554], [-2.654, 0.138, 12.578], [-12.1, -6.531, 12.574], [-9.062, -3.466, 12.856], [-3.509, -3.455, 12.893], [-5.167, 3.166, 12.87], [-7.418, -10.103, 12.894], [-10.001, -0.986, 12.891], [-4.414, -0.981, 12.912], [-13.833, -7.614, 12.836], [-8.251, -7.621, 12.848], [-7.48, -1.296, 13.692], [-1.915, -1.295, 13.706], [-11.354, -7.936, 13.738], [-5.712, -7.933, 13.711], [-7.412, -3.232, 13.451], [-9.058, 3.401, 13.474], [-11.312, -9.87, 13.498], [-12.971, -3.311, 13.478], [-6.866, -5.131, 13.844], [-8.553, 1.485, 13.877], [-2.983, 1.497, 13.893], [-12.426, -5.156, 13.897], [-15.904, -9.029, 16.359], [-19.938, -3.659, 16.359], [-16.141, -5.188, 16.17], [-19.05, -10.955, 16.143], [-15.176, -12.442, 16.288], [-19.539, -7.644, 15.624], [-18.681, -14.286, 15.103], [-22.219, -9.29, 16.476], [-21.353, -16.287, 16.505], [-17.757, -17.765, 16.067], [-21.955, -12.901, 16.348], [-21.082, -20.211, 16.19], [-24.567, -15.035, 16.149], [-17.287, -7.124, 18.77], [-13.839, -8.806, 19.048], [-17.646, -3.635, 18.878], [-20.072, -9.354, 18.943], [-16.88, -10.757, 18.9], [-20.465, -5.772, 19.008], [-19.68, -12.869, 18.956], [-16.38, -14.162, 18.948], [-22.657, -14.768, 19.063], [-19.12, -16.465, 18.876], [-23.126, -11.26, 18.973], [-22.039, -18.497, 18.982], [-18.792, -19.976, 18.797], [-18.539, -5.591, 21.725], [-15.168, -7.121, 21.725], [-11.797, -8.651, 21.725], [-21.443, -7.631, 21.725], [-18.072, -9.161, 21.725], [-14.701, -10.691, 21.725], [-20.976, -11.201, 21.725], [-17.605, -12.732, 21.725], [-23.88, -13.242, 21.725], [-20.509, -14.772, 21.725], [-17.138, -16.302, 21.725], [-23.412, -16.812, 21.725], [-20.042, -18.342, 21.725], [-15.98, -8.991, 24.585], [-19.818, -3.891, 24.585], [-16.448, -5.421, 24.585], [-18.884, -11.031, 24.585], [-15.513, -12.562, 24.585], [-19.351, -7.461, 24.585], [-18.417, -14.602, 24.585], [-22.255, -9.501, 24.585], [-21.321, -16.642, 24.585], [-17.95, -18.172, 24.585], [-21.788, -13.072, 24.585], [-20.854, -20.212, 24.585], [-24.692, -15.112, 24.585]]}, "run_times": ["search of a film's placings with PET-MAD (164 atoms): 252 s on 16 vCPUs (AMD EPYC).", "r²SCAN+rVV10 relaxation of a slab, 5 runs (52 to 164 atoms): 47 to 785 s each on 16 vCPUs (AMD EPYC, Intel Xeon).", "r²SCAN+rVV10 levels of a slab (164 atoms): 313 s on 16 vCPUs (Intel Xeon)."]}